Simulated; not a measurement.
{"formula": "DyCoC2", "space_group": "Amm2", "property": "relaxed structure and formation energy", "method": {"name": "r²SCAN", "program": "our DFT code", "known_error": "On compounds of trivalent lanthanides with 4f in the core in our tests, it missed measured volumes by 1.5% and five formation enthalpies by 0.1 eV per atom on average. Its competing phases and elements may have used one too. Put on one zero, their energies agreed within 0.13 meV per atom in nine of ten, but about one magnetic run in fifty ended in another state."}, "notes": ["A learned potential took the relaxation's first steps, and DFT finished it. No distortion of lower symmetry was looked for, except any that an order of spins or orbitals brings, so the crystal may be unstable against one.", "The hull is built from a list of measured and predicted phases of these elements, in the same method. Most of those were relaxed by a learned potential and then loosely by DFT, which in a few left the potential's cell as it was.", "The states at the Fermi level are averaged over about 0.1 eV.", "Dy is calculated as trivalent, with its 4f electrons held in the core, so their moment and levels are left out. Its PAW file is pslibrary's, regenerated with an added f projector that was set by agreement with VASP."], "structure": {"cell": {"a": 3.561, "b": 4.467, "c": 5.956}, "sites": [["Dy", "2a", 0, 0, 0], ["Co", "2b", 0.5, 0, 0.3848], ["C", "4e", 0.5, 0.154, 0.693]], "relaxed_in": "r²SCAN", "before_relaxation": {"source": "a calculated one from the Materials Project", "space_group": "Amm2", "cell": {"a": 3.559, "b": 4.47, "c": 5.965}, "sites": [["Dy", "2a", 0, 0, 0], ["Co", "2b", 0.5, 0, 0.3843], ["C", "4e", 0.5, 0.154, 0.693]]}}, "values": {"formation_energy_eV_per_atom": -0.401, "energy_above_hull_meV_per_atom": 5, "band_gap_eV": 0.0, "states_at_fermi_level_per_eV_per_atom": 0.34, "unenhanced_sommerfeld_coefficient_mJ_per_K2_per_mol_of_atoms": 0.8, "density_g_per_cm3": 8.61, "volume_Å3_per_atom": 11.84, "magnetic_order_without_4f_moments": "none", "dimensions_of_bonding": 3, "is_polar": true, "nearest_neighbours_Å": {"C–C": 1.38, "Co–C": 1.92, "Dy–C": 2.62}, "neighbours": {"Dy": "8 C (4 at 2.62 and 4 at 2.64 Å) and 6 Co (2 at 2.90 and 4 at 2.94 Å)", "Co": "4 C (2 at 1.92 and 2 at 1.96 Å) and 6 Dy (2 at 2.90 and 4 at 2.94 Å)", "C": "1 C at 1.38 Å, 2 Co at 1.92 and 1.96 Å and 4 Dy (2 at 2.62 and 2 at 2.64 Å)"}, "shortest_distances_of_other_pairs_Å": {"Dy–Dy": 3.56, "Co–Co": 3.56}, "lowest_mixture_of_other_formulas": [{"formula": "Dy2CoC4", "space_group": "Ibam", "share_of_atoms": 0.875, "formation_energy_eV_per_atom": -0.384, "structure_is_by_analogy": true}, {"formula": "Co", "share_of_atoms": 0.125}], "energy_above_that_mixture_meV_per_atom": -65}, "measured": ["The measured magnetic order of its Dy atoms is ferromagnetic (quoted by Salamatin et al., arXiv:2003.11601, 2020). The calculation holds the 4f electrons of Dy in the core, and so leaves out their moments.", "A real order can be non-collinear, or repeat over a longer distance than any of the few arrangements that are calculated."], "notes_on_the_results": {"notes": ["The formation energy is relative to hcp Dy (with weak ferromagnetic 5d moments in r²SCAN; another order or stacking of that metal may lie slightly lower), ferromagnetic fcc Co (lower in r²SCAN than its usual form) and graphite.", "The crystal lies 5 meV per atom above another structure of this formula, one built by analogy with a form of SmCoC₂, in space group Cc. That structure has a formation energy of −0.407 eV per atom and 11.9 Å³ per atom, and is listed with 8 atoms in its primitive cell. On its own mesh of k-points, that structure's gap is zero in r²SCAN.", "The relaxed crystal is itself among the listed phases, one from the Materials Project, and the Materials Project or the COD lists a sample in its space group.", "Formation energies here have false steps from one lanthanide to the next. The energy above the hull mostly cancels these steps. r²SCAN puts the magnetic metals Cr, Fe and Co too low in energy beside many of their compounds, so one that has been made can seem unstable, most of all where that element is among its competing phases. In our tests, the formation energies of CoSb, Co₂P, Zr₂Co, HfCo₂, FeGe, FeSi and Cr₃Si lay about 0.1 to 0.2 eV per atom above measured ones, but those of Pt's alloys with Cr or Fe (CrPt₃, FePt, FePt₃ and Fe₃Pt) lay about as far below. These calculations overstate the lanthanides' contraction. In our r²SCAN tests against measured cells, insulators' volumes were typically 2% too large with Pr or Nd and 1 to 2% too small with Dy to Tm, against 0.5% too large with Y, La or Lu.", "No lower state came from starting with parallel or opposed spins."]}, "run_times": {"relaxation_and_ground_state": ["The learned potential PET-OMat, first guess at the structure, which DFT may not use (4 atoms): 10 s on 4 vCPUs (AMD EPYC).", "Our DFT code, r²SCAN single point, 11 runs: from 7 s (4 atoms, 720 k-points, light settings) to 29 s (8 atoms, 320 k-points, spin-polarised, light settings) on 4 vCPUs (AMD EPYC), summing to 2.7 min.", "Our DFT code, r²SCAN relaxation (4 atoms, 800 k-points, 6 steps): 14 s on 4 vCPUs (Intel Xeon).", "Our DFT code, r²SCAN relaxation (4 atoms, 4,500 k-points, 5 steps): 20 s on 16 vCPUs (AMD EPYC).", "Our DFT code, r²SCAN single point with band energies (4 atoms, 972 k-points, bands at 662 k-points): 15 s on 4 vCPUs (AMD EPYC).", "Together these used 19 vCPU-minutes."]}}